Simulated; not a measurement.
{"formula": "BaSr2LaIn4", "space_group": "R-3m", "property": "Bader charges", "method": {"name": "r²SCAN, with Bader's analysis of the density", "program": "our DFT code", "known_error": "In our tests on over 100 crystals, our DFT code's and VASP's mean charges of an element differed by 0.01 e in the median, and by about 0.3 e at most, in perchlorates, where our DFT code's match a calculation with all the electrons."}, "notes": ["Sites are numbered by element in the order of the structure's list, and are given only where an element's atoms differ by 0.05 e or more.", "A Bader charge is not an oxidation state: in a salt it's usually smaller, and in an alloy it also counts how the atoms share the space.", "Our own script averages the atoms' charges, and gives any maximum of the density on a bond between two like atoms of a non-metal or metalloid to those atoms.", "Electrons between the atoms, as in an electride, count as an atom's unless the density has a maximum there."], "values": {"mean_charges_e": {"Ba": 1.07, "Sr": 1.29, "La": 1.25, "In": -1.23}, "charges_of_unlike_sites_e": {"In1": -1.17, "In2": -1.28}, "mean_basin_volumes_Å3": {"Ba": 29.9, "Sr": 21.8, "La": 28.0, "In": 42.6}}, "structure": {"cell": {"a": 5.76, "c": 28.407}, "sites": [["Ba", "3a", 0, 0, 0], ["Sr", "6c", 0, 0, 0.2508], ["La", "3b", 0, 0, 0.5], ["In", "6c", 0, 0, 0.127], ["In", "6c", 0, 0, 0.3815]], "relaxed_in": "r²SCAN", "starting_structure": "a calculated one from the Alexandria database"}, "ground_state": {"method": "r²SCAN", "program": "our DFT code", "energy_above_hull_meV_per_atom": 44, "magnetic_order": "none"}, "run_times": {"this_property": ["Our DFT code, r²SCAN single point with Bader charges (8 atoms, 392 k-points): 23 s on 4 vCPUs (AMD EPYC)."]}}